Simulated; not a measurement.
{"formula": "Al2SeS2", "space_group": "I4_1md", "property": "electronic permittivity and Born charges", "method": {"name": "HSE06 perturbation theory, with the ions held, on the structure from r²SCAN+rVV10", "program": "dft", "known_error": "In our tests of HSE06 on 19 crystals without moments, the electronic permittivity was typically 2% from the measured one, and at worst 35% too low."}, "notes": ["The indices and the reflectance, at normal incidence, hold well below the gap and above the vibrations, and the polarisability is by Clausius and Mossotti's relation. A single permittivity is a mean over directions, and the single index and the reflectance follow from the mean electronic permittivity. The principal indices are listed lowest first, and the birefringence is their spread.", "Tensors have x along a and y in the plane of a and b, and a Born tensor is that of the atom at its site's listed position, with a row for each direction of the field.", "The structure's stability wasn't tested in HSE06.", "The remaining notes are on the crystal's structure and ground state.", "The gap in r²SCAN+rVV10 is typically 20 to 30% too narrow, by our tests."], "values": {"electronic_permittivity": 4.37, "refractive_index": 2.09, "principal_refractive_indices": [2.062, 2.105, 2.105], "birefringence": 0.043, "reflectance_below_the_gap": 0.125, "electronic_polarisability_Å3_per_formula_unit": 15.2, "electronic_permittivity_tensor": [[4.43, 0, 0], [0, 4.43, 0], [0, 0, 4.25]], "born_charges_e": [{"site": "Al", "mean": 2.37, "tensor": [[1.69, 0, 0], [0, 3.21, 0.21], [0, 0.64, 2.23]]}, {"site": "Se", "mean": -1.46, "tensor": [[-2.5, 0, 0], [0, -0.72, 0], [0, 0, -1.16]]}, {"site": "S", "mean": -1.65, "tensor": [[-1.81, 0, 0], [0, -1.47, -0.49], [0, -0.47, -1.65]]}]}, "structure": {"cell": {"a": 6.825, "c": 10.322}, "sites": [["Al", "8b", 0, 0.2252, 0], ["Se", "4a", 0, 0, 0.6149], ["S", "8b", 0, 0.253, 0.219]], "relaxed_in": "r²SCAN+rVV10", "starting_structure": "a calculated one, made by putting other elements into a structure from the Materials Project or the Crystallography Open Database and relaxing it with the learned potential PET-OMat"}, "ground_state": {"method": "r²SCAN+rVV10", "program": "dft", "energy_above_hull_meV_per_atom": 20, "magnetic_order": "none"}, "run_times": {"this_property": ["HSE06 single point (10 atoms, 16 k-points): 9 s on 16 vCPUs (Intel Xeon).", "HSE06 DFPT permittivity and Born charges with their ground state (10 atoms, 16 k-points, further k-points of its own for the field's response): 52 s on 16 vCPUs (Intel Xeon).", "Together these used 16 vCPU-minutes."]}}